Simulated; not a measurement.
{"formula": "ZrIrGe2", "space_group": "Immm", "property": "relaxed structure and formation energy", "method": {"name": "r²SCAN", "program": "dft", "known_error": "On alloys and other crystals with few anions or none in our tests, it missed measured formation enthalpies by 0.05 eV per atom and volumes by 1.5% on average. Its competing phases and elements may have used any of our builds. Put on one zero, their energies agreed within 0.13 meV per atom in nine of ten, but about one magnetic run in fifty ended in another state."}, "notes": ["The values with spin–orbit coupling rest on a further run, with no atom moved. All the others leave it out.", "The hull is built from a list of measured and predicted phases of these elements, in the same method. Most of those were relaxed by a learned potential and then loosely by DFT, which in a few left the potential's cell as it was.", "In our tests the cohesive energies of 22 transition metals missed by 0.4 eV per atom on average, and a compound carries its elements' errors in proportion.", "The states at the Fermi level are averaged over about 0.1 eV.", "A label such as Zr1 counts that element's sites, in the structure's order.", "The formation energy is relative to ω-Zr (lower in r²SCAN than its usual form), fcc Ir and diamond Ge.", "Our list of phases has no other structure of this formula, so none was compared."], "values": {"formation_energy_eV_per_atom": -0.652, "energy_above_hull_meV_per_atom": 74, "cohesive_energy_eV_per_atom": 5.8, "band_gap_eV": 0.0, "states_at_fermi_level_per_eV_per_atom": 0.32, "unenhanced_sommerfeld_coefficient_mJ_per_K2_per_mol_of_atoms": 0.76, "density_g_per_cm3": 10.04, "volume_Å3_per_atom": 17.72, "magnetic_order": "none", "formation_energy_with_spin_orbit_eV_per_atom": -0.645, "band_gap_with_spin_orbit_eV": 0.0, "states_at_fermi_level_with_spin_orbit_per_eV_per_atom": 0.33, "dimensions_of_bonding": 3, "is_polar": false, "nearest_neighbours_Å": {"Ge–Ge": 2.36, "Ir–Ge": 2.41, "Zr–Ge": 2.87}, "neighbours": {"Zr1": "10 Ge (4 at 2.99, 4 at 3.46 and 2 at 3.47 Å), 4 Ir at 3.12 Å and 3 Zr (1 at 3.58 and 2 at 3.69 Å)", "Zr2": "8 Ge (4 at 2.87, 2 at 2.88 and 2 at 2.98 Å), 6 Ir (4 at 3.12 and 2 at 3.25 Å) and 2 Zr at 3.69 Å [1 more Ge at 3.58 Å]", "Ir": "5 Ge at 2.41 to 2.55 Å and 5 Zr (4 at 3.12 and 1 at 3.25 Å)", "Ge1": "1 Ge at 2.36 Å, 2 Ir at 2.43 Å and 4 Zr at 3.46 Å [4 more Ge at 3.22 Å]", "Ge2": "2 Ir at 2.42 Å, 1 Ge at 2.43 Å and 6 Zr (2 at 2.88 and 4 at 2.99 Å)", "Ge3": "3 Ir (2 at 2.41 and 1 at 2.55 Å), 1 Ge at 2.65 Å and 4 Zr (2 at 2.87, 1 at 2.98 and 1 at 3.47 Å) [4 more Ge at 3.02 to 3.22 Å]"}, "shortest_distances_of_other_pairs_Å": {"Ir–Ir": 3.94}, "lowest_mixture_of_other_formulas": [{"formula": "ZrIrGe", "space_group": "Pnma", "share_of_atoms": 0.75, "formation_energy_eV_per_atom": -0.968, "structure_is_from": "the Materials Project"}, {"formula": "Ge", "share_of_atoms": 0.25}], "energy_above_that_mixture_meV_per_atom": 74}, "structure": {"cell": {"a": 4.121, "b": 8.613, "c": 15.976}, "sites": [["Zr", "4g", 0, 0.2078, 0], ["Zr", "4i", 0, 0, 0.2021], ["Ir", "8l", 0, 0.2492, 0.3552], ["Ge", "4i", 0, 0, 0.4261], ["Ge", "4j", 0.5, 0, 0.0761], ["Ge", "8l", 0, 0.3461, 0.2043]], "relaxed_in": "r²SCAN", "before_relaxation": {"source": "a calculated one from the Alexandria database", "space_group": "C2/m", "cell": {"a": 16.446, "b": 8.712, "c": 4.174, "beta": 103.95}, "sites": [["Zr", "4g", 0, 0.2023, 0], ["Zr", "4i", 0.2022, 0, 0.2032], ["Ir", "8j", 0.1452, 0.2498, 0.6526], ["Ge", "4i", 0.0767, 0, 0.5768], ["Ge", "4i", 0.4252, 0, 0.3995], ["Ge", "8j", 0.2028, 0.3469, 0.2078]]}}, "notes_on_the_results": {"notes": ["DFT reaches this structure both by itself and after a learned potential has taken the relaxation's first steps. No distortion of lower symmetry was looked for, except any that an order of spins or orbitals brings, so the crystal may be unstable against one.", "The crystal's relaxation began in space group C2/m with 16 atoms in the primitive cell, and ended within 0.03 Å of the higher symmetry of space group Immm.", "No lower state came from starting with parallel spins."]}, "run_times": {"relaxation_and_ground_state": ["The learned potential PET-MAD, first guess at the structure, which DFT may not use (16 atoms): 17 s on 4 vCPUs (AMD EPYC).", "r²SCAN single point, 2 runs (16 atoms, 40 k-points, spin-polarised): 34 to 37 s each on 4 vCPUs (Intel Xeon).", "r²SCAN single point, 3 runs (16 atoms, 135 k-points, light settings): from 12 s to 21 s (both of those: spin-polarised) on 16 vCPUs, summing to 47 s.", "r²SCAN relaxation, 4 runs (16 atoms): from 15 s (60 k-points, 6 steps) to 36 s (135 k-points, 5 steps) on 16 vCPUs (Intel Xeon), summing to 2.0 min.", "r²SCAN single point with band energies (16 atoms, 160 k-points, bands at 216 k-points): 49 s on 16 vCPUs (Intel Xeon).", "r²SCAN single point with density of states (16 atoms, 75 k-points, 600-point k-mesh for the density of states): 26 s on 16 vCPUs (Intel Xeon).", "r²SCAN+SOC single point with density of states (16 atoms, 75 k-points, 600-point k-mesh for the density of states): 2.2 min on 16 vCPUs (Intel Xeon).", "Together these used 1.8 vCPU-hours."]}}